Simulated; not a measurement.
{"formula": "BaPbTeSe", "space_group": "P4/mmm", "property": "spin–orbit splittings at the band edges", "method": {"name": "r²SCAN with spin–orbit coupling", "program": "dft", "known_error": "In our tests on 11 semiconductors with no atom heavier than tellurium, r²SCAN's split-off energies were typically 5% under the measured ones (in Carrier and Wei, arXiv:cond-mat/0403409), while its gaps are usually too narrow, and its spin splittings have had only one test against measurement (Sakano et al., arXiv:1205.3005)."}, "notes": ["The bands, and so the gap, were made self-consistent with spin–orbit coupling, with no atom moved.", "The crystal has an inversion, which with time reversal keeps every level twofold, so no band's spins are split.", "The remaining notes are on the crystal's structure and ground state.", "The ground state's two gaps alone don't show whether spin–orbit coupling has inverted the bands.", "Without spin–orbit coupling, the gap in r²SCAN+rVV10 of a compound of Pb, Bi or Po can be far wider than the real one, as it is in PbTe and Bi₂Te₃.", "With spin–orbit coupling a gap in r²SCAN+rVV10 is usually too narrow, unless the bands are inverted, so it needn't be nearer the real one than the gap without."], "caution": "Some of these results are doubtful; see the notes after them.", "structure": {"cell": {"a": 4.616, "c": 6.693}, "sites": [["Ba", "1a", 0, 0, 0], ["Pb", "1d", 0.5, 0.5, 0.5], ["Te", "1b", 0, 0, 0.5], ["Se", "1c", 0.5, 0.5, 0]], "relaxed_in": "r²SCAN+rVV10", "starting_structure": "a calculated one from the Alexandria database"}, "values": {"r²SCAN_gap_without_the_coupling_eV": 1.25, "r²SCAN_gap_with_the_coupling_eV": 0.27, "valence_top_at": "X", "conduction_bottom_at": "R", "valence_spin_splitting_meV": 0, "valence_spin_splitting_coefficient_α_eV_Å": 0, "conduction_spin_splitting_meV": 0, "conduction_spin_splitting_coefficient_α_eV_Å": 0}, "ground_state": {"method": "r²SCAN+rVV10", "program": "dft", "energy_above_hull_meV_per_atom": 63, "magnetic_order": "none"}, "notes_on_the_results": {"notes": ["In so narrow a gap the coupling may have inverted the bands, which this calculation doesn't check.", "Without the coupling, the valence edge at X has three levels within 845 meV. With it, the second pair of levels there lies 640 meV lower than the first, and the third 1.22 eV lower. The closest fit to one threefold level has a split-off energy of 699 meV. That doesn't count as a value, since levels so far apart may be unrelated, and fit by chance.", "Without the coupling, the conduction edge at R has three levels within 476 meV. With it, the second pair of levels there lies 1.36 eV higher than the first, and the third 1.71 eV higher. The closest fit to one threefold level has a split-off energy of 1.50 eV. That doesn't count as a value, since levels so far apart may be unrelated, and fit by chance."]}, "run_times": {"this_property": ["r²SCAN single point, 2 runs (4 atoms): 7 s (64 k-points) and 8 s (256 k-points) on 4 vCPUs (Intel Xeon).", "r²SCAN single point with band energies, 2 runs (4 atoms, 64 k-points): 10 s (bands at 29 k-points) and 14 s (bands at 63 k-points) on 4 vCPUs (Intel Xeon).", "r²SCAN+SOC single point with band energies (4 atoms, 64 k-points, with a search for the band edges over many further k-points): 11 s on 16 vCPUs (Intel Xeon).", "Together these used 5.5 vCPU-minutes."]}}